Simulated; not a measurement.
{"formula": "K3B6O10Cl", "space_group": "R3m", "property": "large polarons", "method": {"name": "r²SCAN, by Fröhlich's model and Feynman's solution of it, from the band masses, the Born charges and the vibrations at Γ", "program": "dft", "known_error": "In our tests on six simple semiconductors and halides, the electrons' coupling lay within 20% of the value that follows from measurements in five (listed by Devreese, arXiv:cond-mat/0004497) and was half of it in CuCl (whose measured phonon we took from memory), and holes, edges of d or f bands and compounds of Pb, Bi or Po weren't tested."}, "notes": ["Masses are in electron masses, at the polar phonons' energy from each band edge, and α is the Fröhlich coupling. The model leaves out short-range forces, which can trap a carrier whatever its α.", "The remaining notes are on the crystal's structure and ground state.", "The gap in r²SCAN is typically 20 to 30% too narrow, by our tests."], "caution": "Some of these results are doubtful; see the notes after them.", "values": {"electron_frohlich_coupling": 3.02, "electron_polaron_binding_meV": 176, "electron_polaron_mass_m_e": 1.0, "hole_frohlich_coupling": 17.4, "hole_polaron_binding_meV": null, "hole_polaron_mass_m_e": null, "mean_longitudinal_polar_phonon_meV": 56}, "structure": {"cell": {"a": 10.073, "c": 8.86}, "sites": [["K", "9b", 0.1538, 0.8462, 0], ["B", "9b", 0.1506, 0.8494, 0.5538], ["B", "9b", 0.246, 0.754, 0.3354], ["O", "3a", 0, 0, 0.6601], ["O", "9b", 0.2228, 0.7772, 0.4925], ["O", "18c", 0.0994, 0.4319, 0.257], ["Cl", "3a", 0, 0, 0.2098]], "relaxed_in": "r²SCAN", "starting_structure": "a measured one from the Crystallography Open Database"}, "ground_state": {"method": "r²SCAN", "program": "dft", "energy_above_hull_meV_per_atom": 0, "magnetic_order": "none"}, "notes_on_the_results": {"notes": ["ε∞ is 2.41 and ε₀ is 5.48, and 1/ε∞ − 1/ε₀, as a mean over directions, is 0.232. The longitudinal polar modes that screen most lie between 15 and 174 meV. One mean stands for them only roughly.", "Electrons, at Γ: the conductivity mass is 0.54, and α uses ⟨√m⟩² = 0.54. Summed over the polar modes, α is 3.02, and with a mean phonon of 56 meV the length √(ħ/2mω) is 11.2 Å. The polaron is bound by 176 meV, and its mass is 1.0.", "Holes, at Γ: the conductivity mass is 17, and α uses ⟨√m⟩² = 18. Summed over the polar modes, α is 17.38, and with a mean phonon of 56 meV the length √(ħ/2mω) is 1.9 Å. The polaron is bound by 1960 meV, and its mass is 30000. The polaron's binding and mass count as no value, since so strongly coupled a carrier may well trap itself and hop, which a large polaron's model doesn't describe."]}, "run_times": {"this_property": ["r²SCAN DFPT Γ-point phonons, permittivity and Born charges with their ground state (20 atoms, 54 k-points, further k-points of its own for the field's response): 49 s on 16 vCPUs (AMD EPYC).", "r²SCAN single point with band energies (20 atoms, 54 k-points, bands at 56 k-points): 9 s on 16 vCPUs (AMD EPYC).", "Together these used 15 vCPU-minutes."]}}